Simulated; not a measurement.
{"formula": "Na3Ga3VO8", "space_group": "C2/m", "property": "relaxed structure and formation energy", "method": {"name": "r²SCAN+U (U = 1 eV on V)", "program": "dft", "known_error": "On oxides and halides with a U in our tests, it missed measured formation enthalpies by 0.03 eV per atom and volumes by 1% on average. Its competing phases and elements may have used any of our builds. Put on one zero, their energies agreed within 0.13 meV per atom in nine of ten, but about one magnetic run in fifty ended in another state."}, "notes": ["A learned potential took the relaxation's first steps, and DFT finished it. No distortion of lower symmetry was looked for, except any that an order of spins or orbitals brings, so the crystal may be unstable against one.", "The hull is built from a list of measured and predicted phases of these elements, in the same method. Most of those were relaxed by a learned potential and then loosely by DFT, which in a few left the potential's cell as it was.", "The energies of the metals with a U, and of O₂, F₂ and Cl₂, each have a shift that is fitted to measured formation enthalpies.", "A label such as Na1 counts that element's sites, in the structure's order.", "The formation energy is relative to bcc Na, α-Ga, V's fitted energy and O₂'s fitted energy.", "Our list of phases has no other structure of this formula, so none was compared.", "Its gap is called direct or indirect in the zone of the magnetic cell, which is twice as large as the crystal's primitive cell and folds its bands.", "In our tests on six oxides and oxyhalides of Ti or V with one d electron, the gap in r²SCAN with a U was 0.1 to 0.7 eV too narrow in three, but about 0.8 too wide in the three whose measured gaps are only 0.1 to 0.2 eV.", "r²SCAN+U can choose the wrong magnetic order, or give one to a crystal that really has none.", "A U can give moments to a compound with one d electron that really has none, as it does the metal SrVO₃, and VO₂, whose ions really pair."], "caution": "Some of these results are doubtful; see the notes after them.", "structure": {"cell": {"a": 10.153, "b": 5.944, "c": 6.391, "beta": 122.18}, "sites": [["Na", "2a", 0, 0, 0], ["Na", "4e", 0.25, 0.25, 0], ["Ga", "2d", 0, 0.5, 0.5], ["Ga", "4f", 0.25, 0.25, 0.5], ["V", "2c", 0, 0, 0.5], ["O", "4i", 0.22, 0, 0.6923], ["O", "4i", 0.2663, 0, 0.309], ["O", "8j", 0.0183, 0.2471, 0.3094]], "relaxed_in": "r²SCAN+U (U = 1 eV on V)", "before_relaxation": {"source": "a calculated one from the Alexandria database", "space_group": "C2/m", "cell": {"a": 10.318, "b": 6.036, "c": 6.504, "beta": 122.15}, "sites": [["Na", "2a", 0, 0, 0], ["Na", "4e", 0.25, 0.25, 0], ["Ga", "2d", 0, 0.5, 0.5], ["Ga", "4f", 0.25, 0.25, 0.5], ["V", "2c", 0, 0, 0.5], ["O", "4i", 0.2204, 0, 0.6928], ["O", "4i", 0.2664, 0, 0.3094], ["O", "8j", 0.0183, 0.2468, 0.3098]]}}, "values": {"formation_energy_eV_per_atom": -2.165, "energy_above_hull_meV_per_atom": 56, "band_gap_eV": 1.36, "gap_is_direct": true, "least_direct_gap_eV": 1.36, "density_g_per_cm3": 4.65, "volume_Å3_per_atom": 10.88, "magnetic_order": "antiferromagnetic", "kind_of_order_is_decided_in_this_method": true, "net_moment_μB_per_formula_unit": 0.0, "dimensions_of_bonding": 3, "is_polar": false, "nearest_neighbours_Å": {"V–O": 1.89, "Ga–O": 1.99, "Na–O": 2.35}, "neighbours": {"Na1 and Na2": "6 O at 2.35 to 2.41 Å [NaO₆ octahedron, angles 74 to 106°]", "Ga1 and Ga2": "6 O at 1.99 to 2.05 Å [GaO₆ octahedron, angles 82 to 98°]", "V": "6 O (2 at 1.89 and 4 at 1.98 Å) [VO₆ octahedron, angles 84 to 96°]", "O1 and O3": "1 V at 1.89 to 1.98 Å, 2 Ga at 1.99 to 2.05 Å and 2 Na at 2.35 to 2.39 Å", "O2": "3 Ga (2 at 1.99 and 1 at 2.01 Å) and 3 Na (1 at 2.35 and 2 at 2.41 Å)"}, "shortest_distances_of_other_pairs_Å": {"Na–Na": 2.94, "Ga–Ga": 2.94, "Ga–V": 2.94, "Na–Ga": 3.2, "Na–V": 3.2}, "lowest_mixture_of_other_formulas": [{"formula": "NaGaO2", "space_group": "Pna2_1", "share_of_atoms": 0.667, "formation_energy_eV_per_atom": -2.134, "structure_is_from": "the Materials Project"}, {"formula": "Na3V5O12", "space_group": "Ia-3d", "share_of_atoms": 0.222, "formation_energy_eV_per_atom": -2.457, "structure_is_from": "Alexandria"}, {"formula": "Ga2O3", "space_group": "C2/m", "share_of_atoms": 0.056, "formation_energy_eV_per_atom": -2.176, "structure_is_from": "the Materials Project"}, {"formula": "GaVO3", "space_group": "C2/c", "share_of_atoms": 0.056, "formation_energy_eV_per_atom": -2.356, "structure_is_from": "our own calculations"}], "energy_above_that_mixture_meV_per_atom": 56}, "notes_on_the_results": {"notes": ["Through its 6 O, each Na shares edges with 4 Na, 4 Ga and 2 V, and corners with 6 Ga. Through its 6 O, each Ga shares edges with 4 Na, 4 Ga and 2 V, and corners with 6 Na. Through its 6 O, V shares edges with 6 Na and 6 Ga.", "Occupations of the d shells' natural orbitals, out of 1 for each spin, with U = 1 eV on V: V, majority 0.99, 0.39, 0.32, 0.19, 0.18 and minority 0.34, 0.31, 0.16, 0.15, 0.10.", "The electrons with a U may settle in several states, and this is the lowest that a search found in this cell."]}, "run_times": {"relaxation_and_ground_state": ["The learned potential PET-OMat, first guess at the structure, which DFT may not use (15 atoms): 15 s on 4 vCPUs (AMD EPYC).", "r²SCAN+U single point, 9 runs: from 8 s (15 atoms, 36 k-points, light settings) to 29 s (30 atoms, 24 k-points, spin-polarised, light settings) on 4 vCPUs (Intel Xeon), summing to 3.1 min.", "r²SCAN+U single point, 4 runs (30 atoms, spin-polarised, light settings): from 5 s (18 k-points) to 10 s (24 k-points) on 16 vCPUs, summing to 32 s.", "r²SCAN+U search for the lowest filling of the orbitals, 2 runs (spin-polarised, light settings): 48 s (30 atoms, 8 k-points) and 65 s (15 atoms, 16 k-points) on 4 vCPUs (Intel Xeon).", "r²SCAN+U relaxation, 4 runs (spin-polarised): from 13 s (15 atoms, 240 k-points, 2 steps) to 79 s (30 atoms, 144 k-points, 2 steps) on 16 vCPUs, summing to 2.2 min.", "r²SCAN+U single point with band energies, 2 runs (30 atoms, 144 k-points, spin-polarised): 20 s (bands at 30 k-points) and 76 s (bands at 134 k-points) on 16 vCPUs.", "Together these used 90 vCPU-minutes."]}}